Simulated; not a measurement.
{"formula": "Ni5AuZn4", "space_group": "P4/mmm", "property": "plasma frequency and Fermi velocity", "method": {"name": "r²SCAN", "program": "The DFT code and BoltzTraP2 26.3.1", "known_error": "In our tests on 28 metals, its plasma frequencies missed the measured ones by 13% in the median and were mostly too high, most of all in the magnets Fe and FeSn, at 1.7 and 2.6 times the measured."}, "notes": ["BoltzTraP2 interpolated the bands from 7567 irreducible k-points. The sums over the Fermi surface are at 300 K, without spin–orbit coupling. The plasma frequency is Drude's, unscreened. All electrons are taken to have one mean free path λ, which isn't calculated. Correlations that make electrons heavier are left out."], "values": {"plasma_frequency_eV": 5.11, "rms_fermi_velocity_1e5_m_per_s": 4.7, "resistivity_times_mean_free_path_1e-16_ohm_m2": 10.1, "lowest_plasma_frequency_eV": 4.57, "highest_plasma_frequency_eV": 5.36, "resistivity_times_mean_free_path_along_best_axis_1e-16_ohm_m2": 8.88, "resistivity_times_mean_free_path_along_worst_axis_1e-16_ohm_m2": 13.8}, "structure": {"cell": {"a": 2.88, "c": 14.51}, "sites": [["Ni", "1a", 0, 0, 0], ["Ni", "2g", 0, 0, 0.1919], ["Ni", "2g", 0, 0, 0.3818], ["Au", "1d", 0.5, 0.5, 0.5], ["Zn", "2h", 0.5, 0.5, 0.096], ["Zn", "2h", 0.5, 0.5, 0.2893]], "relaxed_in": "r²SCAN", "starting_structure": "a calculated one from the Alexandria database"}, "ground_state": {"method": "r²SCAN", "program": "dft", "energy_above_hull_meV_per_atom": 35, "magnetic_order": "none"}, "notes_on_the_results": {"notes": ["The plasma frequency is 5.36 eV in the ab plane and 4.57 along c, with a root mean square of 5.11. On their own k-mesh, these sums have 0.54 states per eV and atom at the Fermi level.", "The resistivity times λ is 8.88 × 10⁻¹⁶ Ω m² in the ab plane and 13.8 along c, with a harmonic mean of 10.1."]}, "run_times": {"this_property": ["r²SCAN single point with band energies (10 atoms, 392 k-points, bands at 77 k-points): 23 s on 4 vCPUs (AMD EPYC).", "r²SCAN single point with band energies, 18 runs (10 atoms, 392 k-points): from 11 s (bands at 180 k-points) to 40 s (bands at 1,071 k-points) on 16 vCPUs (AMD EPYC), summing to 6.5 min.", "BoltzTraP2, band interpolation and Boltzmann transport, 5 runs (10 atoms, 12 bands): from 11 s (77 irreducible k-points) to 86 s (2,760 irreducible k-points) on 4 vCPUs (AMD EPYC), summing to 2.3 min.", "BoltzTraP2, band interpolation and Boltzmann transport (10 atoms, 12 bands, 7,567 irreducible k-points): 4.3 min on 32 vCPUs (Intel Xeon).", "Together these used 4.2 vCPU-hours."]}}